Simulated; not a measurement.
{"formula": "Au2Al", "space_group": "Cmc2_1", "property": "relaxed structure and formation energy", "method": {"name": "r²SCAN", "program": "our DFT code", "known_error": "On alloys and other crystals with few anions or none in our tests, it missed measured formation enthalpies by 0.05 eV per atom and volumes by 1.5% on average. Its competing phases and elements may have used any of our builds. Put on one zero, their energies agreed within 0.13 meV per atom in nine of ten, but about one magnetic run in fifty ended in another state."}, "notes": ["A learned potential took the relaxation's first steps, and DFT finished it. No distortion of lower symmetry was looked for, except any that an order of spins or orbitals brings, so the crystal may be unstable against one.", "The values with spin–orbit coupling rest on a further run, with no atom moved. All the others leave it out. In our tests on six compounds, our DFT code and VASP differed by 0.01 eV per atom on average in the coupling's effect on the formation energy.", "The hull is built from a list of measured and predicted phases of these elements, in the same method. Most of those were relaxed by a learned potential and then loosely by DFT, which in a few left the potential's cell as it was.", "In our tests the cohesive energies of 22 transition metals missed by 0.4 eV per atom on average, and a compound carries its elements' errors in proportion.", "The states at the Fermi level are averaged over about 0.1 eV.", "A label such as Au1 counts that element's sites, in the structure's order.", "The formation energy is relative to fcc Au and fcc Al."], "caution": "Some of these results are doubtful; see the notes after them.", "values": {"formation_energy_eV_per_atom": -0.32, "energy_above_hull_meV_per_atom": 4, "cohesive_energy_eV_per_atom": 3.8, "band_gap_eV": 0.0, "states_at_fermi_level_per_eV_per_atom": 0.18, "unenhanced_sommerfeld_coefficient_mJ_per_K2_per_mol_of_atoms": 0.41, "density_g_per_cm3": 13.88, "volume_Å3_per_atom": 16.78, "magnetic_order": "none", "formation_energy_with_spin_orbit_eV_per_atom": -0.338, "band_gap_with_spin_orbit_eV": 0.0, "states_at_fermi_level_with_spin_orbit_per_eV_per_atom": 0.17, "dimensions_of_bonding": 3, "is_polar": true, "nearest_neighbours_Å": {"Au–Al": 2.61}, "neighbours": {"Au1": "4 Al (2 at 2.69 and 2 at 2.71 Å) and 6 Au (2 at 2.94, 2 at 2.95 and 2 at 3.00 Å)", "Au2": "5 Al (1 at 2.62, 2 at 2.74 and 2 at 2.76 Å) and 7 Au at 2.85 to 3.31 Å", "Au3": "4 Al (2 at 2.61, 1 at 2.62 and 1 at 2.66 Å) and 8 Au at 2.85 to 3.31 Å", "Au4": "4 Al (1 at 2.61, 1 at 2.76 and 2 at 2.77 Å) and 9 Au at 2.95 to 3.31 Å", "Al1": "8 Au at 2.61 to 2.77 Å and 2 Al at 3.31 Å", "Al2": "9 Au at 2.61 to 2.76 Å"}, "lowest_mixture_of_other_formulas": [{"formula": "Au7Al4", "space_group": "P2_1/m", "share_of_atoms": 0.667, "formation_energy_eV_per_atom": -0.349, "structure_is_from": "our own calculations"}, {"formula": "Au8Al3", "space_group": "R-3c", "share_of_atoms": 0.333, "formation_energy_eV_per_atom": -0.274, "structure_is_from": "the Materials Project"}], "energy_above_that_mixture_meV_per_atom": 4}, "measured": ["Measured on Au2Al (phase not stated): band gap 0 eV (metallic, no gap).", "Measured on AlAu2 (γ): formation enthalpy -104.7 kJ/mol.", "Measured on Au2Al (phase not stated): formation enthalpy -25 kcal/mol (298 K).", "Measured on AlAu2 (γ): formation enthalpy -0.3617 eV/atom."], "structure": {"cell": {"a": 3.305, "b": 17.685, "c": 6.892}, "sites": [["Au", "4a", 0, 0.0352, 0], ["Au", "4a", 0, 0.1781, 0.3991], ["Au", "4a", 0, 0.3287, 0.5469], ["Au", "4a", 0, 0.4108, 0.1734], ["Al", "4a", 0, 0.2088, 0.7705], ["Al", "4a", 0, 0.4412, 0.8028]], "relaxed_in": "r²SCAN", "before_relaxation": {"source": "a calculated one from the Alexandria database", "space_group": "Cmc2_1", "cell": {"a": 3.358, "b": 17.814, "c": 6.942}, "sites": [["Au", "4a", 0, 0.0355, 0], ["Au", "4a", 0, 0.1777, 0.395], ["Au", "4a", 0, 0.3285, 0.5441], ["Au", "4a", 0, 0.4107, 0.1714], ["Al", "4a", 0, 0.2086, 0.7678], ["Al", "4a", 0, 0.4414, 0.8018]]}}, "notes_on_the_results": {"notes": ["Another structure of this formula, one from the Materials Project in space group Pnma, lies 3 meV per atom above the crystal, which counts as a tie, and its volume is about 2% smaller.", "The relaxed crystal is itself among the listed phases, one built by analogy.", "No lower state came from starting with parallel spins.", "Its electrons could fill whole bands, but these overlap the next by at least 1.20 eV."]}, "run_times": {"relaxation_and_ground_state": ["The learned potential PET-MAD, first guess at the structure, which DFT may not use (12 atoms): 25 s on 4 vCPUs (Intel Xeon).", "Our DFT code, r²SCAN single point, 2 runs (12 atoms): 43 s (60 k-points, spin-polarised) and 43 s (225 k-points, light settings) on 4 vCPUs (Intel Xeon).", "Our DFT code, r²SCAN single point, 3 runs (12 atoms): from 6 s to 15 s (both of those: 225 k-points, spin-polarised, light settings) on 16 vCPUs, summing to 28 s.", "Our DFT code, r²SCAN relaxation, 2 runs (12 atoms): 20 s (240 k-points, 6 steps) and 39 s (525 k-points, 5 steps) on 16 vCPUs.", "Our DFT code, r²SCAN single point with band energies (12 atoms, 240 k-points, bands at 209 k-points): 12 s on 16 vCPUs (AMD EPYC).", "Our DFT code, r²SCAN single point with density of states (12 atoms, 135 k-points, 1,080-point k-mesh for the density of states): 15 s on 16 vCPUs (Intel Xeon).", "Our DFT code, r²SCAN+SOC single point with density of states (12 atoms, 135 k-points, 1,080-point k-mesh for the density of states): 28 s on 16 vCPUs (AMD EPYC).", "Together these used 45 vCPU-minutes."]}}